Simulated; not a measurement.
{"formula": "Mg14ZnVO16", "space_group": "Pmmm", "property": "Bader charges", "method": {"name": "r²SCAN+U (U = 1 eV on V), with Bader's analysis of the density", "program": "our DFT code", "known_error": "In our tests on over 100 crystals, our DFT code's and VASP's mean charges of an element differed by 0.01 e in the median, and by about 0.3 e at most, in perchlorates, where our DFT code's match a calculation with all the electrons."}, "notes": ["Sites are numbered by element in the order of the structure's list, and are given only where an element's atoms differ by 0.05 e or more.", "A Bader charge is not an oxidation state: in a salt it's usually smaller, and in an alloy it also counts how the atoms share the space.", "Our own script averages the atoms' charges, and gives any maximum of the density on a bond between two like atoms of a non-metal or metalloid to those atoms.", "The remaining notes are on the crystal's structure and ground state.", "In our tests on oxides, the gap in r²SCAN with a U missed measured ones by 0.5 eV on average, and was about as often too wide as too narrow.", "r²SCAN+U can choose the wrong magnetic order, or give one to a crystal that really has none."], "values": {"mean_charges_e": {"Mg": 1.74, "Zn": 1.31, "V": 1.45, "O": -1.7}, "charges_of_unlike_sites_e": {"O1": -1.74, "O2": -1.74, "O3": -1.6, "O4": -1.65, "O5": -1.67, "O6": -1.7, "O7": -1.74, "O8": -1.62, "O9": -1.74}, "mean_basin_volumes_Å3": {"Mg": 4.5, "Zn": 8.4, "V": 9.3, "O": 13.8}}, "structure": {"cell": {"a": 4.219, "b": 8.438, "c": 8.438}, "sites": [["Mg", "1a", 0, 0, 0], ["Mg", "1c", 0, 0, 0.5], ["Mg", "2o", 0.5, 0.25, 0], ["Mg", "2p", 0.5, 0.2492, 0.5], ["Mg", "2s", 0.5, 0, 0.2499], ["Mg", "2t", 0.5, 0.5, 0.2489], ["Mg", "4u", 0, 0.2496, 0.2494], ["Zn", "1e", 0, 0.5, 0], ["V", "1g", 0, 0.5, 0.5], ["O", "1b", 0.5, 0, 0], ["O", "1d", 0.5, 0, 0.5], ["O", "1f", 0.5, 0.5, 0], ["O", "1h", 0.5, 0.5, 0.5], ["O", "2m", 0, 0.2461, 0], ["O", "2n", 0, 0.2451, 0.5], ["O", "2q", 0, 0, 0.2498], ["O", "2r", 0, 0.5, 0.2473], ["O", "4v", 0.5, 0.2507, 0.25]], "relaxed_in": "r²SCAN+U (U = 1 eV on V)", "starting_structure": "a calculated one from the Materials Project"}, "ground_state": {"method": "r²SCAN+U", "program": "our DFT code", "energy_above_hull_meV_per_atom": 26, "magnetic_order": "antiferromagnetic"}, "run_times": {"this_property": ["Our DFT code, r²SCAN+U single point with Bader charges (64 atoms, 90 k-points, spin-polarised): 2.2 min on 16 vCPUs (AMD EPYC)."]}}